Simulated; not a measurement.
{"formula": "MgZnS2", "space_group": "I-42d", "property": "effective masses", "method": {"name": "r²SCAN without spin–orbit coupling or phonons, as the bare bands' conductivity masses, averaged over each edge's carriers at 300 K", "program": "The DFT code and BoltzTraP2 26.3.1", "known_error": "In our tests against HSE06 with spin–orbit coupling, r²SCAN's mean masses were 8% off for the electrons of 12 semiconductors and 13% off for the holes of nine, which were mostly too light."}, "notes": ["A carrier's mass is the harmonic mean over directions.", "The distance to the next band is the least at one k-point, among the states within 0.1 eV of the edge.", "The remaining notes are on the crystal's structure and ground state.", "The gap in r²SCAN is typically 20 to 30% too narrow, by our tests."], "values": {"electron_mass_mₑ": 0.25, "electron_density_of_states_mass_mₑ": 0.25, "effective_density_of_conduction_states_at_300_K_per_cm3": 3.1e+18, "conduction_bottom_at": "Γ", "distance_to_the_next_conduction_band_eV": 0.51, "hole_mass_mₑ": 1.1, "hole_masses_by_direction_mₑ": {"in the ab plane": 1.2, "along c": 1.1}, "hole_density_of_states_mass_mₑ": 3.0, "effective_density_of_valence_states_at_300_K_per_cm3": 1.3e+20, "valence_top_at": "Γ", "distance_to_the_next_valence_band_eV": 0.0}, "structure": {"cell": {"a": 5.538, "c": 11.008}, "sites": [["Mg", "4a", 0, 0, 0], ["Zn", "4b", 0, 0, 0.5], ["S", "8d", 0.2652, 0.25, 0.125]], "relaxed_in": "r²SCAN", "starting_structure": "a calculated one from the Alexandria database"}, "ground_state": {"method": "r²SCAN", "program": "dft", "energy_above_hull_meV_per_atom": 27, "magnetic_order": "none"}, "run_times": {"this_property": ["r²SCAN single point with band energies, 2 runs (8 atoms, 75 k-points): 8 s (bands at 46 k-points) and 13 s (bands at 66 k-points) on 4 vCPUs (AMD EPYC).", "r²SCAN single point with band energies, 4 runs (8 atoms, 75 k-points): from 7 s (bands at 254 k-points) to 13 s (bands at 196 k-points) on 16 vCPUs (AMD EPYC), summing to 36 s.", "BoltzTraP2, band interpolation and Boltzmann transport (8 atoms, 4 bands, 538 irreducible k-points): 22 s on 4 vCPUs (AMD EPYC).", "Together these used 12 vCPU-minutes."]}}